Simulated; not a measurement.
{"property": "hyperfine couplings of a paramagnetic defect, as ESR and ENDOR would see them", "host": "diamond", "formula": "C", "defect": "Al on a site of C next to Sn on a site of C", "symbol": "Al_C–Sn_C", "charge": 0, "spin_S": "1/2", "method": "Every coupling is calculated by DFT, and not measured, in the plane-wave PAW program VASP 6.6.1 (a patched build), with the tensors as in Szász, Hornos, Marsman and Gali (Phys. Rev. B 88, 075202). Each is under its method's name: the screened hybrid HSE06; DD-PBE0, an unscreened hybrid with a share of 1/ε∞ = 0.173 of exact exchange (with ε∞ from r²SCAN in our DFT code); the meta-GGA r²SCAN; or the GGA PBEsol. With less exact exchange a trapped carrier tends to spread further. The cell has 216 sites, on r²SCAN's lattice from our DFT code, with the Γ point alone, a cutoff of 400 eV and the PAW files Al_GW, C and Sn_d_GW. The starting structure and the spin came from an earlier search over sites, shapes and spins, in r²SCAN and HSE06 in our DFT code. HSE06 relaxed it at that spin, aiming at forces under 0.05 eV/Å. Each method was then made self-consistent at that one structure and spin, from HSE06's orbitals. The contact term includes VASP's perturbative term for the core's polarisation at C, which VASP finds with a GGA's potential in every method. It leaves out the frozen core's polarisation at Al and Sn. The calculation is scalar-relativistic, with no spin–orbit coupling, and so has no g shift and no orbital term. It has no vibrations either. Nuclear spins, moments and abundances are from EasySpin's table, after Stone (IAEA INDC(NDS)-0658 and 0650).", "lab_check": "For nuclei other than transition-metal guests' own, the method passed its check against 73 measured couplings of 45 centres: HSE06's median error in a coupling's size was 7%, with 65 within 30%. DD-PBE0's was 7%, r²SCAN's 10% and PBEsol's 19%. HSE06's median error in 16 measured quadrupole couplings' sizes was 8%, and 58 of 71 centres had the point group of their source's model. Signs weren't checked, and many of the measured values were read from abstracts or from others' tables. Another 8 measured centres have no finished calculation.", "known_error": "In tests in HSE06 on a few centres, the largest coupling of the atom with the most spin changed by up to 7% in a cell twice as large (5 centres, in SiC, AlN, Si₃N₄ and HfO₂), by up to 3% with a higher cutoff and finer grids (9 centres), and by under 1% when relaxed further (10). In the first two of those tests, weaker couplings changed by up to 11% and 6%. All of those were at the Γ point. For five more centres in smaller cells of InGaZnO₄, In₂O₃ and ZnO, three of them at a mean-value point, the higher cutoff and finer grids changed none by over 4%. In narrower gaps the spin reaches further, and the errors are larger: for Se⁺ in Si, in PBEsol, 512 sites on a mesh changed the nearest Si's coupling by about 20%, and a weaker one by over a factor of two. Each PAW file was tested on a few small radicals or free ions, against all-electron X2C in PySCF in the same functional, with the coupling's operator by our own code. Each isotope below has VASP's error in a for the worst test with s-like spin, and for the worst with pure p or d spin, whose a comes from polarisation alone, where there was such a test. Those errors are percentages of the all-electron HSE06 value, and a positive one lies on the side away from zero. With p or d spin, much of r²SCAN's and PBEsol's difference from HSE06 in a is this error in the core's treatment, so b and the atoms' spins compare the functionals more fairly. The field gradients weren't tested in that way. Quadrupole couplings of B, Zn, Ga, Ge and In may be somewhat off. Searching 61 defects again, with three times the random moves, found a lower state at 7 of their 183 stable charges (4%).", "definitions": "Couplings are for H = S·A·I, with the state's whole spin S, and include the sign of the isotope's magnetic moment. The isotropic part a is the contact term. The axial part b is half of the dipolar principal value of largest size, so an axial tensor has a + 2b along its axis and a − b across it. At g = 2, 28.0 MHz splits a line by 1 mT. Vzz is the electric field gradient's principal value of largest size, and η is |Vxx − Vyy|/|Vzz|. In the methods other than HSE06, b and Vzz are from the principal values whose axes lie nearest to HSE06's. An atom's spin is the net spin, in electrons, of all the space that is nearer to it than to any other atom, so a vacancy's is shared among its neighbours. The parts by angular momentum are those within its PAW sphere, which misses much of a diffuse orbital and can take in some of a neighbour's. Places are in Å from the defect's middle. They and the axes are in the Cartesian frame of the primitive cell below. A small v is a vacancy.", "notes": ["The quadrupole coupling of Al may be somewhat too small, through its PAW file."], "structure_in_HSE06": {"in_words": "One Al lies between the sites, with 9 C at 1.76 to 2.25 Å and 1 Sn at 2.32 Å. One Sn lies 0.32 Å from a 4-fold site of C, with 6 C at 1.95 to 2.42 Å and 1 Al at 2.32 Å. A 4-fold site of C is empty, 1.10 Å from the Al and 1.23 Å from the Sn. Those two atoms are 2.32 Å apart. Of the host's other atoms, these have drawn apart: C–C from 1.54 to 2.21 Å.", "atoms_as_element_x_y_z_spin": ["Al 0.70 -0.57 0.70 0.02", "Sn -0.69 0.65 -0.69 0.02", "C 0.76 1.19 0.76 0.39", "C 0.98 -1.06 -1.05 0.00", "C -1.05 -1.06 0.98 0.00", "C 1.96 -0.23 1.96 0.33", "C -0.06 -1.94 1.84 0.01", "C 1.84 -1.94 -0.06 0.01", "C -1.95 1.86 0.18 0.01", "C 0.18 1.86 -1.95 0.01", "C -1.91 -0.27 -1.91 0.00", "C 2.75 -1.02 0.92 0.00", "C 0.92 -1.02 2.75 0.00"]}, "spin_on_all_atoms_by_element": {"HSE06": {"Al": 0.02, "C": 0.96, "Sn": 0.02}, "DD-PBE0": {"Al": 0.02, "C": 0.96, "Sn": 0.02}, "r²SCAN": {"Al": 0.02, "C": 0.96, "Sn": 0.02}, "PBEsol": {"Al": 0.03, "C": 0.95, "Sn": 0.02}}, "isotopes": {"¹¹⁹Sn": {"I": "1/2", "γ/2π_MHz/T": -15.966, "natural_abundance_percent": 8.59, "tests_on_radicals": {"with s-like spin": {"all_electron_a_in_HSE06_MHz": -4108, "VASP's_error_percent": {"HSE06": -2, "r²SCAN": -3, "PBEsol": 4}}, "with pure p spin": {"all_electron_a_in_HSE06_MHz": -1134, "VASP's_error_percent": {"HSE06": -9, "r²SCAN": -22, "PBEsol": 8}}, "VASP's_error_in_b_in_HSE06_percent": 0}}, "²⁷Al": {"I": "5/2", "γ/2π_MHz/T": 11.103, "Q_barn": 0.1466, "natural_abundance_percent": 100.0, "tests_on_radicals": {"with s-like spin": {"all_electron_a_in_HSE06_MHz": 640, "VASP's_error_percent": {"HSE06": -1, "r²SCAN": -5, "PBEsol": 0}}, "with pure p spin": {"all_electron_a_in_HSE06_MHz": -118, "VASP's_error_percent": {"HSE06": 4, "r²SCAN": 11, "PBEsol": -4}}, "VASP's_error_in_b_in_HSE06_percent": 0}}, "¹³C": {"I": "1/2", "γ/2π_MHz/T": 10.708, "natural_abundance_percent": 1.07, "tests_on_radicals": {"with s-like spin": {"all_electron_a_in_HSE06_MHz": 288, "VASP's_error_percent": {"HSE06": 1, "r²SCAN": 9, "PBEsol": 5}}, "with pure p spin": {"all_electron_a_in_HSE06_MHz": 83.2, "VASP's_error_percent": {"HSE06": 5, "r²SCAN": 40, "PBEsol": 19}}, "VASP's_error_in_b_in_HSE06_percent": 3}}}, "about_the_shells": "No symmetry was imposed on the runs. The approximate point group has those of the crystal's operations that keep the nearby atoms within 0.07 Å (0.2 Å in a flexible network, if its bonds match), and the main spins and their couplings within 15%, in HSE06 or on a mesh if one was run. Spins and tensors are averaged over it, since the supercell and its k-point often have less symmetry than the defect. Where they split like nuclei by more than that, the group found is too low. A shell is the nuclei of one element that lie about as far from the defect's middle and whose principal values match within about 5% of the largest, by symmetry or by chance. Its values are their mean, and its place, neighbours and axis are those of one of them. Only the defect's own atoms, those with the most spin and the most strongly coupled are given, and none that lies nearly as close to the defect's image in the next cell. The values are for one frozen structure, whose spin can be gathered on fewer atoms than ESR finds. A real centre that hops or tunnels between like distortions shows their average, and one on another of the host's sites may differ.", "approximate_point_group": "Cs", "shells": [{"nucleus": "¹¹⁹Sn", "count": 1, "role": "the defect's own", "place_Å": "-0.69 0.65 -0.69", "from_the_nearest_atom_with_the_most_spin_Å": 2.13, "neighbours": "6 C at 1.95 to 2.42 Å and 1 Al at 2.32 Å", "spin_on_each_atom": {"HSE06": 0.02, "DD-PBE0": 0.02, "r²SCAN": 0.017, "PBEsol": 0.022}, "spin_in_its_sphere_in_HSE06": {"s": 0.007, "p": 0.01, "d": 0.016, "f": 0.005}, "isotropic_a_MHz": {"HSE06": -339, "DD-PBE0": -354, "r²SCAN": -282, "PBEsol": -414}, "axial_b_MHz": {"HSE06": -31.3, "DD-PBE0": -30.9, "r²SCAN": -27.4, "PBEsol": -29.6}, "principal_values_in_HSE06_MHz": [-402, -312, -304], "axis_of_b_in_HSE06": "0.70 0.18 0.70"}, {"nucleus": "²⁷Al", "count": 1, "role": "the defect's own", "place_Å": "0.70 -0.57 0.70", "from_the_nearest_atom_with_the_most_spin_Å": 1.76, "neighbours": "9 C at 1.76 to 2.25 Å and 1 Sn at 2.32 Å", "spin_on_each_atom": {"HSE06": 0.021, "DD-PBE0": 0.022, "r²SCAN": 0.018, "PBEsol": 0.025}, "spin_in_its_sphere_in_HSE06": {"s": -0.005, "p": 0.015, "d": 0.023}, "isotropic_a_MHz": {"HSE06": -53.7, "DD-PBE0": -48.1, "r²SCAN": -46.3, "PBEsol": -30.4}, "axial_b_MHz": {"HSE06": 8.43, "DD-PBE0": 8.31, "r²SCAN": 7.89, "PBEsol": 7.81}, "principal_values_in_HSE06_MHz": [-62.9, -61.3, -36.8], "axis_of_b_in_HSE06": "-0.52 0.67 -0.52", "quadrupole_coupling_eQVzz/h_MHz": {"HSE06": -13.2, "DD-PBE0": -13.1, "r²SCAN": -12.9, "PBEsol": -12.7}, "η_in_HSE06": 0.17}, {"nucleus": "¹³C", "count": 1, "role": "the one with the most spin in HSE06", "place_Å": "0.76 1.19 0.76", "neighbours": "2 C at 1.45 Å, 1 Al at 1.76 Å and 1 Sn at 2.13 Å", "spin_on_each_atom": {"HSE06": 0.388, "DD-PBE0": 0.378, "r²SCAN": 0.389, "PBEsol": 0.343}, "spin_in_its_sphere_in_HSE06": {"s": 0.026, "p": 0.25}, "isotropic_a_MHz": {"HSE06": 131, "DD-PBE0": 121, "r²SCAN": 149, "PBEsol": 97.5}, "core's_part_of_a_in_HSE06_MHz": -52.8, "axial_b_MHz": {"HSE06": 45.4, "DD-PBE0": 44.4, "r²SCAN": 46.7, "PBEsol": 39.8}, "principal_values_in_HSE06_MHz": [222, 86.4, 84.5], "axis_of_b_in_HSE06": "-0.54 0.65 -0.54"}, {"nucleus": "¹³C", "count": 1, "place_Å": "1.96 -0.23 1.96", "from_the_nearest_atom_with_the_most_spin_Å": 2.21, "neighbours": "3 C at 1.47 to 1.53 Å and 1 Al at 1.81 Å", "spin_on_each_atom": {"HSE06": 0.335, "DD-PBE0": 0.328, "r²SCAN": 0.328, "PBEsol": 0.303}, "spin_in_its_sphere_in_HSE06": {"s": 0.024, "p": 0.228}, "isotropic_a_MHz": {"HSE06": 122, "DD-PBE0": 113, "r²SCAN": 132, "PBEsol": 90.8}, "core's_part_of_a_in_HSE06_MHz": -50.8, "axial_b_MHz": {"HSE06": 42.7, "DD-PBE0": 41.9, "r²SCAN": 43.2, "PBEsol": 38.1}, "principal_values_in_HSE06_MHz": [208, 80.6, 78.6], "axis_of_b_in_HSE06": "0.58 -0.57 0.58"}, {"nucleus": "¹³C", "count": 2, "place_Å": "0.95 2.70 -0.97", "from_the_nearest_atom_with_the_most_spin_Å": 2.3, "neighbours": "4 C at 1.48 to 1.59 Å", "spin_on_each_atom": {"HSE06": 0.02, "DD-PBE0": 0.02, "r²SCAN": 0.021, "PBEsol": 0.02}, "spin_in_its_sphere_in_HSE06": {"s": 0.005, "p": 0.008}, "isotropic_a_MHz": {"HSE06": 33.3, "DD-PBE0": 33.0, "r²SCAN": 35.3, "PBEsol": 32.0}, "core's_part_of_a_in_HSE06_MHz": -0.92, "axial_b_MHz": {"HSE06": 1.88, "DD-PBE0": 1.86, "r²SCAN": 1.91, "PBEsol": 1.7}, "principal_values_in_HSE06_MHz": [37.1, 31.6, 31.2], "axis_of_b_in_HSE06": "0.40 -0.61 0.68"}, {"nucleus": "¹³C", "count": 2, "place_Å": "3.60 -1.91 1.79", "from_the_nearest_atom_with_the_most_spin_Å": 4.33, "neighbours": "4 C at 1.50 to 1.55 Å", "spin_on_each_atom": {"HSE06": 0.016, "DD-PBE0": 0.016, "r²SCAN": 0.016, "PBEsol": 0.016}, "spin_in_its_sphere_in_HSE06": {"s": 0.002, "p": 0.007}, "isotropic_a_MHz": {"HSE06": 17.3, "DD-PBE0": 17.1, "r²SCAN": 18.4, "PBEsol": 16.6}, "core's_part_of_a_in_HSE06_MHz": -1.04, "axial_b_MHz": {"HSE06": 1.69, "DD-PBE0": 1.67, "r²SCAN": 1.69, "PBEsol": 1.57}, "principal_values_in_HSE06_MHz": [20.7, 15.7, 15.5], "axis_of_b_in_HSE06": "-0.58 0.63 -0.51"}, {"nucleus": "¹³C", "count": 1, "place_Å": "3.58 -0.08 3.58", "from_the_nearest_atom_with_the_most_spin_Å": 4.19, "neighbours": "4 C at 1.52 to 1.55 Å", "spin_on_each_atom": {"HSE06": 0.01, "DD-PBE0": 0.01, "r²SCAN": 0.01, "PBEsol": 0.011}, "spin_in_its_sphere_in_HSE06": {"s": 0.002, "p": 0.004}, "isotropic_a_MHz": {"HSE06": 14.3, "DD-PBE0": 14.4, "r²SCAN": 15.5, "PBEsol": 14.9}, "core's_part_of_a_in_HSE06_MHz": -0.5, "axial_b_MHz": {"HSE06": 1.17, "DD-PBE0": 1.15, "r²SCAN": 1.13, "PBEsol": 1.06}, "principal_values_in_HSE06_MHz": [16.6, 13.3, 12.9], "axis_of_b_in_HSE06": "0.65 -0.38 0.65"}, {"nucleus": "¹³C", "count": 2, "place_Å": "2.75 -1.02 0.92", "from_the_nearest_atom_with_the_most_spin_Å": 2.98, "neighbours": "4 C at 1.50 to 1.62 Å and 1 Al at 2.11 Å", "spin_on_each_atom": {"HSE06": 0.001, "DD-PBE0": 0.002, "r²SCAN": 0.0, "PBEsol": 0.006}, "spin_in_its_sphere_in_HSE06": {"s": -0.002, "p": -0.007}, "isotropic_a_MHz": {"HSE06": -14.8, "DD-PBE0": -13.6, "r²SCAN": -15.0, "PBEsol": -9.78}, "core's_part_of_a_in_HSE06_MHz": 1.09, "axial_b_MHz": {"HSE06": 1.16, "DD-PBE0": 1.23, "r²SCAN": 1.17, "PBEsol": 1.37}, "principal_values_in_HSE06_MHz": [-16.5, -15.5, -12.5], "axis_of_b_in_HSE06": "-0.58 0.71 0.40"}], "agreement_between_methods": {"about": "Each is against HSE06. The overlap is 1 − Σ|s − s′|/Σ(|s| + |s′|) over all atoms, and is 1 where their spins are the same. The counts and the mean are over the shells above that have a principal value of 5 MHz or more in HSE06, and the mean is of the changes' sizes, in the principal value whose axis lies nearest to that of HSE06's largest.", "DD-PBE0": {"overlap_of_the_atoms'_spins": 0.98, "shells_with_the_same_sign_of_a": "8 of 8", "same_strongest_shell": true, "mean_change_in_the_largest_principal_value_percent": 4}, "r²SCAN": {"overlap_of_the_atoms'_spins": 0.98, "shells_with_the_same_sign_of_a": "8 of 8", "same_strongest_shell": true, "mean_change_in_the_largest_principal_value_percent": 8}, "PBEsol": {"overlap_of_the_atoms'_spins": 0.92, "shells_with_the_same_sign_of_a": "8 of 8", "same_strongest_shell": true, "mean_change_in_the_largest_principal_value_percent": 17}}, "host_crystal": {"space_group": "Fd-3m", "primitive_cell_Å": ["0.0000 1.7799 -1.7799", "-1.7799 -1.7799 0.0000", "0.0000 1.7799 1.7799"], "supercell_matrix": [[-3, 0, 3], [-3, 0, -3], [-3, -6, -3]], "nearest_image_Å": 10.7}, "run_times": ["a rough start in PBEsol or PBEsol+U, an HSE06 relaxation, and the couplings in HSE06 and then in the three other methods, in VASP (216 atoms): 3,847 s on 16 vCPUs (Intel Xeon)."]}